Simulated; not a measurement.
{"formula": "Ca2Ta2O7", "space_group": "Fd-3m", "property": "electric field gradients and quadrupole couplings", "method": {"name": "r²SCAN", "program": "dft", "known_error": "In our tests on 74 crystals, 83 quadrupole couplings of various elements lay typically 10% from the measured ones, and within 25% four times in five, though small ones can be far off."}, "notes": ["The gradients are for atoms at rest. Vzz is the tensor's principal value of largest size. A coupling is the size of eQVzz/h, for the isotope's tabulated quadrupole moment Q (Stone, IAEA, INDC(NDS)-0833, 2021). A site's number counts its element's sites in the structure's order.", "Spin–orbit coupling is left out, which can move the gradients at and beside Ta. In our tests it moved some heavy elements' by next to nothing, and Bi's in Bi₂Se₃ by over half.", "The remaining notes are on the crystal's structure and ground state.", "A real form can lie above another if it is made at high pressure or temperature. DFT can also misrank two forms, as r²SCAN puts rutile above anatase, and hcp Co above bcc.", "The gap in r²SCAN is typically 20 to 30% too narrow, by our tests."], "values": {"sites": {"Ca": {"Vzz_1e21_V_per_m2": -9.08, "asymmetry": 0.0, "isotope": "43Ca", "quadrupole_coupling_size_MHz": 8.95, "highest_NQR_line_MHz": 1.92}, "Ta": {"Vzz_1e21_V_per_m2": 6.61, "asymmetry": 0.0, "isotope": "181Ta", "quadrupole_coupling_size_MHz": 507, "highest_NQR_line_MHz": 109}, "O1": {"Vzz_1e21_V_per_m2": 0.0}, "O2": {"Vzz_1e21_V_per_m2": 0.83, "asymmetry": 0.71, "Vzz_axis": "along ⟨110⟩", "isotope": "17O", "quadrupole_coupling_size_MHz": 0.511, "highest_NQR_line_MHz": 0.142}}}, "structure": {"origin_choice": 2, "cell": {"a": 10.432}, "sites": [["Ca", "16c", 0, 0, 0], ["Ta", "16d", 0.5, 0.5, 0.5], ["O", "8a", 0.125, 0.125, 0.125], ["O", "48f", 0.4326, 0.125, 0.125]], "relaxed_in": "r²SCAN", "starting_structure": "a measured one from the Crystallography Open Database"}, "ground_state": {"method": "r²SCAN", "program": "dft", "energy_above_hull_meV_per_atom": 15, "magnetic_order": "none"}, "notes_on_the_results": {"notes": ["By Löwdin's projections, O2's p orbital along the axis of Vzz holds 1.63 electrons, and the two across it 1.68 each on average. These counts move charge from anions to cations, so they compare only between sites with like neighbours, and to about 0.03 electron. So small an imbalance says little about the gradient.", "The remaining notes are on the crystal's structure and ground state.", "The crystal lies 15 meV per atom above another structure of this formula, one built by analogy with a form of Ca₂Nb₂O₇, in space group P2_1."]}, "run_times": {"this_property": ["r²SCAN single point with electric field gradients (22 atoms, 5×5×5 k-mesh): 10 s on 4 vCPUs (Intel Xeon).", "r²SCAN single point (22 atoms, 5×5×5 k-mesh): 6 s on 4 vCPUs (AMD EPYC).", "Together these used 64 vCPU-seconds."]}}